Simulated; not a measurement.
{"formula": "AgNiSbS3", "space_group": "P2_12_12_1", "property": "point defect", "of": {"defect": "Ni vacancy"}, "method": {"name": "HSE06 supercell at one k-point, with the atoms held where r²SCAN left them after a search in PBEsol, and corrected for its size", "program": "VASP 6.6.1, with our DFT code for the band gap and the permittivities, and pydefect 0.10.1 for the correction"}, "notes": ["Charges from +2 to −2 were calculated, in a supercell of 96 atoms whose images lie 12.8 Å apart. There, at one mean-value k-point, away from Γ, VASP relaxed 29 defect structures with PBEsol, and then, with r²SCAN, the best at each charge that the defect held. A relaxation stops, often at its first step in the second functional, once it is predicted to gain under 4 meV more in the first or 8 meV in the second, and that gain is counted. One that runs out of steps may have up to 50 meV left. The size correction (after Kumagai and Oba) uses a static permittivity of 15 to 21 by axis.", "Only the nearest neighbours are listed, so longer bonds may be left out.", "The remaining notes are on the crystal's structure and ground state.", "r²SCAN puts Cu's and Ag's filled d levels too high, so such a compound's gap is typically 0.6 to 1.1 eV too narrow, and can close."], "caution": "Some of these results are doubtful; see the notes after them.", "structure": {"cell": {"a": 5.075, "b": 7.727, "c": 13.024}, "sites": [["Ag", "4a", 0.0277, 0.1283, 0.4399], ["Ni", "4a", 0.018, 0.6125, 0.7445], ["Sb", "4a", -0.0054, 0.1524, 0.1333], ["S", "4a", 0.1638, 0.1246, 0.911], ["S", "4a", 0.1952, 0.3563, 0.7097], ["S", "4a", 0.2126, 0.6047, 0.8942]], "relaxed_in": "r²SCAN", "starting_structure": "a calculated one from the Open Quantum Materials Database"}, "values": {"host_band_gap_eV": 1.72, "stable_charges": null, "transition_levels": [{"charges": "+2/0", "above_valence_band_eV": 0.16, "below_conduction_band_eV": 1.56}, {"charges": "0/-2", "above_valence_band_eV": null, "below_conduction_band_eV": null}]}, "ground_state": {"method": "r²SCAN", "program": "our DFT code", "energy_above_hull_meV_per_atom": 33, "magnetic_order": "none"}, "notes_on_the_results": {"notes": ["VASP then ran HSE06 on five of the defect's structures and on the perfect cell, with the atoms held. Those are the states that were stable in r²SCAN or might become so, and the hybrid hasn't tested any other charge. The valence-band top is the perfect cell's highest level, moved by r²SCAN's step from its k-point to the true top, and the gap of 1.7 eV is HSE06's by our DFT code. These values leave out spin–orbit coupling, which narrows the ground state's gap by 0.02 eV.", "A hybrid can put a charge's structures and spins in another order than r²SCAN does, and tends to favour bonds between anions. So any other one that r²SCAN had relaxed was to be repeated too, if by r²SCAN's differences of energy it would come within 0.2 eV of being stable in HSE06, or within 0.8 eV where it has more such bonds than r²SCAN's choice. That added one run, at a charge of 0. For the charge of 0, another structure lies 0.08 eV below the first one that HSE06 ran, and takes its place. r²SCAN had put it 0.14 eV above its own choice.", "The level (+2/0) lies 0.16 eV above the valence-band top and 1.56 eV below the conduction-band bottom. It takes more than one electron at once, and there the charge +1 lies at most 0.16 eV higher (which is what a free hole adds to the charge of 0), so the size of any negative U isn't known.", "At a charge of −2, its 4 nearest S (at first 2.19 to 2.25 Å away) move by up to 0.2 Å outwards. At a charge of 0, one S atom nearby moves 1.2 Å towards the site, and then has 1 S at 2.09 Å and 1 Sb at 2.51 Å. At a charge of +2, its 4 nearest S (at first 2.19 to 2.25 Å away) move by up to 0.1 Å outwards and 0.5 Å inwards, and 4 atoms have between them formed 2 S–S bonds of 2.10 to 2.14 Å.", "At a charge of 0 or above, the vacancy's holes can bond the anions around it in many ways. So further starting structures brought those anions together, or moved one towards the empty site. The most promising new structures, if any, were also relaxed in r²SCAN, and count where it finds them clearly lower. A still lower one isn't ruled out. That near the valence-band top, and at so high a charge, (+2/0) may not lie in the gap at all, given the error of the correction for the cell's size.", "Separate calculations, on this crystal or similar ones, suggest that, at a charge of 0 or −1, the vacancy may have a lower structure than this search found, in which an atom of another element has left its own site for the empty one. So the values that this is estimated to change most aren't given, and others may be off by some tenths of an eV. The other values and notes are for the structures that were found, which may persist behind a barrier that wasn't calculated."], "on_the_method": {"known_error": "This sort of defect wasn't checked systematically, but donors' levels deeper than 0.1 eV were 0.3 eV from measured ones on average, and anion vacancies' 0.5 eV."}}, "run_times": {"this_property": ["Our DFT code, r²SCAN single point (24 atoms, 24 k-points): 36 s on 4 vCPUs (Intel Xeon).", "Our DFT code, HSE06 single point with band energies (24 atoms, 30 k-points, bands at 7 k-points): 3.8 min on 32 vCPUs (AMD EPYC).", "Our DFT code, r²SCAN single point with band energies (24 atoms, 48 k-points, bands at 4 k-points): 69 s on 4 vCPUs (Intel Xeon).", "Our DFT code, r²SCAN DFPT Γ-point phonons, permittivity and Born charges with their ground state (24 atoms, 80 k-points, further k-points of its own for the field's response): 9.6 min on 16 vCPUs (Intel Xeon).", "pydefect, finite-size charge corrections, 30 runs: 2 to 4 s each on 4 vCPUs, summing to 71 s.", "Its runs, timed or not, include those on the perfect crystal, and the semilocal search for the defect's structures."]}}